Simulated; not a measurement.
{"formula": "Mg4IrPtSn2", "space_group": "P-6m2", "property": "phonon-limited electrical resistivity", "method": {"name": "An attempt at harmonic phonons and their coupling to the electrons by linear response in r²SCAN, without spin–orbit coupling", "program": "dft", "known_error": "In our tests, several metals that have been made had an imaginary phonon in PBEsol, and of the 48 that didn't, three had one in r²SCAN."}, "values": {"resistivity_300K_microohm_cm": null}, "structure": {"cell": {"a": 4.565, "c": 8.573}, "sites": [["Mg", "2g", 0, 0, 0.3217], ["Mg", "2h", "1/3", "2/3", 0.169], ["Ir", "1a", 0, 0, 0], ["Pt", "1d", "1/3", "2/3", 0.5], ["Sn", "1e", "2/3", "1/3", 0], ["Sn", "1f", "2/3", "1/3", 0.5]], "relaxed_in": "r²SCAN", "starting_structure": "a calculated one from the Open Quantum Materials Database"}, "ground_state": {"method": "r²SCAN", "program": "dft", "energy_above_hull_meV_per_atom": 0, "magnetic_order": "none"}, "notes_on_the_results": {"notes": ["No value is given. In r²SCAN it has an imaginary harmonic phonon, of 3.7i meV at q = (0.33, 0.33, 0) in the reciprocal axes of the cell that is given. The crystal may distort, or be held by its atoms' own motion, or the functional may be wrong. A mode this small can also come from too few k-points. In that phonon, Mg has 69% of the atoms' mean square displacement and Sn 31%. That displacement is 69% in the plane of a and b and 31% along c. Of the mean square motion between Mg and its nearest neighbours (Mg, Ir, Sn and Pt), 5% is along the bonds and the rest across them. Spin–orbit coupling is left out, which may matter with Ir and Pt."]}, "run_times": {"this_property": ["r²SCAN single point, 2 runs (8 atoms): 9 s (75 k-points) and 23 s (726 k-points) on 4 vCPUs (Intel Xeon).", "r²SCAN relaxation (8 atoms, 320 k-points, 5 steps): 33 s on 4 vCPUs (Intel Xeon).", "r²SCAN relaxation (8 atoms, 726 k-points, 5 steps): 25 s on 16 vCPUs (Intel Xeon).", "r²SCAN DFPT electron–phonon coupling with its ground state, Boltzmann resistivity and Eliashberg equations, stopped early after an imaginary phonon (8 atoms, 144 k-points, 18-point q-mesh): 82 s on 60 vCPUs (Intel Xeon).", "Together these used 93 vCPU-minutes."]}}